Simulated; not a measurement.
{"material": "amorphous Ti₀.₉Sc₀.₁O₁.₉₅ on monolayer MoTe₂", "family": "amorphous insulators on monolayer channels", "design": {"channel": "MoTe2", "host": "Ti", "guest": "Sc", "share": 0.1, "nitrogen": 0}, "what": "one periodic stack of amorphous Ti₀.₉Sc₀.₁O₁.₉₅ and monolayer MoTe₂, with two interfaces", "formula": "Mo12Sc4Ti40H8O90Te24", "method": "A stack is periodic, with one perfect trigonal prismatic sheet of 12 formula units between the two faces of a film of the insulator. The film was melted and quenched alone by the learned potential PET-MAD, with every mass set to 25 u, and four hydrogens on each face, which extra anions balance (two H₂O in an oxide). Restraints kept it within 21 Å, the anions apart, and each hydrogen on an anion near its face. That potential, with D3's dispersion, laid the sheet on the film and set the stack's height. Then r²SCAN+rVV10 relaxed its atoms for up to about eight steps at Γ, and r²SCAN at one other k-point lined up the sheet and the film's middle by the potentials at their atoms. The insulator's edges are medians over 6 cells of the glass alone, which PET-MAD quenched and r²SCAN relaxed. They are from PBE0 with 1/ε∞ of exact exchange, in one snapshot of PET-MAD's zero-point and 300 K vibrations. The sheet is cut from the 2H crystal, as r²SCAN+rVV10 relaxes that. Its edges are the free sheet's in HSE06, each moved as spin–orbit coupling moves r²SCAN's. The code is our DFT code, but for the crystal, the spin–orbit shifts and the glass's ε∞, which are VASP's.", "check_against_measurements": {"summary": "This method failed its check, against 20 barriers for holes by photoemission on MoS₂ and WS₂ of one or more layers. A change of insulator was 1.31 eV off (root mean square), where 0.5 was allowed and predicting no change gives 1.28. The values were 1.0 eV off, and the worst, one each of TiO₂ and ZnO, 2.5 eV. Three changes of channel on silica were 0.95 eV off, against 0.57. Six conduction edges by internal photoemission were from 0.4 eV too low to 1.4 eV too high. These figures are from before hydrogen was tethered to the anions in the melt. The channel's gap, which the barrier for electrons subtracts, is unchecked, as are the density, the permittivity and the bonds.", "properties": {}}, "caveats": ["The barriers rest on the dipoles of the film's faces, which the potential and the assumed amount of hydrogen set, and the standard errors leave that out. The potential feels no long-range field, and nothing keeps a film unpolarised. So a stack's barriers are for the film's middle, between faces whose own can differ by 2 eV. An insulator that is grown on a sheet may meet it quite differently, and its screening of the sheet's gap isn't included.", "A stack has a gap if r²SCAN gives it over 0.3 eV at its one k-point. The others are averaged in, and the mean is unsound if they are the majority.", "By our own rule, a cell is partly crystallised if its cations' strongest Bragg peak is over half a perfect crystal's. Glassy ones have 0.15 to 0.4 of it, and some lie between.", "The hybrid's gaps of these glasses can miss those of real films by about 2 eV either way. Silica's is 9.9 eV against a measured 8.9 (Afanas'ev and Stesmans, 2000).", "The quick quench leaves defects in some films, such as molecules of water, or silicon with under four anions."], "this_stack": {"electron_barrier_ev": 0.16, "hole_barrier_ev": 3.234, "r2scan_gap_at_one_k_point_ev": 0.962}, "mean_of_all_stacks": {"electron_barrier_ev": -0.042, "hole_barrier_ev": 3.437, "percent_with_a_gap": 100.0}, "partly_crystallised": false, "strongest_bragg_peak_of_the_cations": 0.206, "closest_pair_across_without_hydrogen": {"atoms": "Te–O", "angstrom": 3.17}, "hydrogens_on_no_anion": 0, "quench_ps": 14.4, "structure_from_learned_potential": {"lattice_angstrom": [[12.271, 0.0, 0.0], [-6.135, 10.627, 0.0], [0.0, 0.0, 22.365]], "sites_fractional": [["Mo", 0.1208, 0.6547, 0.0807], ["Te", 0.7871, 0.3209, 0.9992], ["Te", 0.7857, 0.3212, 0.1597], ["Mo", 0.2875, 0.9869, 0.0814], ["Te", 0.9548, 0.6551, 0.0002], ["Te", 0.9534, 0.6533, 0.1613], ["Mo", 0.1206, 0.1534, 0.0805], ["Te", 0.7886, 0.8212, 0.9996], ["Te", 0.786, 0.82, 0.1603], ["Mo", 0.2856, 0.4856, 0.0789], ["Te", 0.9544, 0.1536, 0.9997], ["Te", 0.9533, 0.1545, 0.1595], ["Mo", 0.4514, 0.8195, 0.0783], ["Te", 0.12, 0.4881, 0.9993], ["Te", 0.1199, 0.4865, 0.1602], ["Mo", 0.453, 0.3206, 0.0795], ["Te", 0.1205, 0.985, 0.0017], ["Te", 0.1202, 0.9869, 0.1617], ["Mo", 0.6204, 0.6544, 0.0788], ["Te", 0.2854, 0.3184, 0.999], ["Te", 0.2873, 0.3209, 0.1602], ["Mo", 0.7876, 0.987, 0.0798], ["Te", 0.4528, 0.6531, 0.9979], ["Te", 0.4514, 0.6522, 0.1578], ["Mo", 0.6195, 0.1554, 0.0794], ["Te", 0.285, 0.8208, 0.9997], ["Te", 0.2879, 0.8203, 0.1611], ["Mo", 0.7874, 0.4881, 0.0796], ["Te", 0.4519, 0.1524, 0.9996], ["Te", 0.4543, 0.1562, 0.1606], ["Mo", 0.9534, 0.8201, 0.0811], ["Te", 0.6202, 0.4869, 0.999], ["Te", 0.6204, 0.488, 0.1595], ["Mo", 0.9531, 0.3208, 0.0796], ["Te", 0.6222, 0.9886, 0.0002], ["Te", 0.6174, 0.9864, 0.1576], ["O", 0.9875, 0.9439, 0.5375], ["O", 0.1056, 0.1551, 0.7513], ["Ti", 0.8701, 0.4118, 0.3367], ["Ti", 0.752, 0.1488, 0.575], ["O", 0.766, 0.4622, 0.6191], ["O", 0.9044, 0.6892, 0.5335], ["O", 0.3706, 0.7851, 0.6301], ["Ti", 0.3314, 0.5502, 0.5347], ["O", 0.7341, 0.1124, 0.4864], ["O", 0.4894, 0.2771, 0.3863], ["Ti", 0.3194, 0.2606, 0.5683], ["O", 0.6944, 0.3363, 0.3358], ["O", 0.3775, 0.8321, 0.3244], ["Ti", 0.4162, 0.8419, 0.8024], ["O", 0.2892, 0.8292, 0.4356], ["Sc", 0.9611, 0.8243, 0.6084], ["Ti", 0.0681, 0.4082, 0.5823], ["Ti", 0.5381, 0.5456, 0.7442], ["O", 0.9305, 0.5694, 0.3132], ["O", 0.357, 0.4204, 0.5776], ["O", 0.6903, 0.1175, 0.7387], ["O", 0.9393, 0.2864, 0.7477], ["Ti", 0.6498, 0.3675, 0.5616], ["Ti", 0.7149, 0.7859, 0.6719], ["Ti", 0.8981, 0.1724, 0.3068], ["O", 0.9845, 0.691, 0.7677], ["O", 0.3623, 0.6762, 0.783], ["O", 0.8826, 0.0548, 0.821], ["Ti", 0.7507, 0.9062, 0.7897], ["O", 0.7774, 0.4615, 0.5066], ["O", 0.435, 0.5555, 0.6922], ["O", 0.1746, 0.1288, 0.4102], ["O", 0.2853, 0.1818, 0.6459], ["O", 0.5008, 0.6518, 0.5745], ["O", 0.4447, 0.9172, 0.7253], ["O", 0.1554, 0.1844, 0.5433], ["O", 0.757, 0.761, 0.4749], ["Ti", 0.7963, 0.8981, 0.5234], ["O", 0.7842, 0.8091, 0.5957], ["O", 0.6001, 0.8965, 0.7936], ["O", 0.2385, 0.883, 0.576], ["O", 0.4365, 0.0786, 0.6428], ["O", 0.3865, 0.2615, 0.4958], ["O", 0.8042, 0.5903, 0.4006], ["O", 0.0315, 0.5307, 0.5242], ["Ti", 0.529, 0.5284, 0.6038], ["Ti", 0.7982, 0.2749, 0.7123], ["O", 0.7232, 0.5556, 0.7699], ["O", 0.1805, 0.5777, 0.4089], ["O", 0.0502, 0.1818, 0.3093], ["Ti", 0.1889, 0.0709, 0.7107], ["O", 0.2291, 0.5291, 0.6092], ["O", 0.6525, 0.5925, 0.6649], ["Ti", 0.0049, 0.5859, 0.6932], ["Ti", 0.3303, 0.9126, 0.645], ["O", 0.1152, 0.8039, 0.3296], ["Ti", 0.3138, 0.9293, 0.5024], ["O", 0.547, 0.8654, 0.4124], ["O", 0.4574, 0.8812, 0.8818], ["Ti", 0.6376, 0.4491, 0.3724], ["O", 0.5691, 0.5067, 0.3242], ["O", 0.5942, 0.7931, 0.2895], ["Sc", 0.5695, 0.9458, 0.325], ["O", 0.8314, 0.2487, 0.6378], ["O", 0.6751, 0.7303, 0.7572], ["O", 0.9866, 0.8456, 0.4137], ["O", 0.837, 0.152, 0.3794], ["O", 0.4573, 0.5288, 0.817], ["Ti", 0.4532, 0.2194, 0.6827], ["O", 0.5907, 0.0803, 0.3905], ["O", 0.202, 0.9163, 0.6904], ["O", 0.344, 0.1416, 0.7449], ["O", 0.9132, 0.3213, 0.2852], ["O", 0.5029, 0.3354, 0.6083], ["O", 0.8739, 0.8516, 0.821], ["O", 0.63, 0.0151, 0.621], ["O", 0.4422, 0.0835, 0.4717], ["O", 0.6298, 0.5311, 0.5456], ["O", 0.0627, 0.2988, 0.4221], ["Ti", 0.6975, 0.453, 0.7009], ["O", 0.918, 0.4054, 0.4116], ["O", 0.6421, 0.8859, 0.5208], ["O", 0.8628, 0.7616, 0.2968], ["O", 0.6563, 0.226, 0.5602], ["O", 0.8777, 0.7904, 0.6952], ["O", 0.1674, 0.4318, 0.512], ["O", 0.3869, 0.5451, 0.4564], ["O", 0.0468, 0.0096, 0.6486], ["Ti", 0.0233, 0.1061, 0.5943], ["O", 0.4696, 0.9362, 0.5312], ["O", 0.44, 0.6357, 0.3527], ["Ti", 0.5407, 0.1646, 0.3433], ["O", 0.5513, 0.0851, 0.2801], ["O", 0.2651, 0.8438, 0.815], ["Ti", 0.3555, 0.1529, 0.4344], ["Ti", 0.9142, 0.5567, 0.5636], ["Ti", 0.9467, 0.7187, 0.3496], ["O", 0.2111, 0.9939, 0.4762], ["Ti", 0.4488, 0.5106, 0.387], ["Sc", 0.2991, 0.6111, 0.69], ["O", 0.9158, 0.0332, 0.4588], ["Ti", 0.2748, 0.8773, 0.3575], ["O", 0.5181, 0.3894, 0.7239], ["O", 0.1698, 0.6861, 0.715], ["Ti", 0.0761, 0.2881, 0.7193], ["O", 0.8584, 0.0546, 0.5751], ["Ti", 0.9011, 0.1738, 0.457], ["O", 0.3655, 0.7088, 0.5166], ["Ti", 0.8481, 0.7227, 0.7681], ["O", 0.5799, 0.8056, 0.6574], ["O", 0.7575, 0.0235, 0.2775], ["O", 0.6326, 0.2805, 0.6989], ["Ti", 0.5007, 0.8141, 0.5771], ["O", 0.1045, 0.9512, 0.7793], ["Ti", 0.7486, 0.6121, 0.4791], ["Ti", 0.6123, 0.9684, 0.7015], ["O", 0.5833, 0.5056, 0.4364], ["Ti", 0.0172, 0.0325, 0.8149], ["Ti", 0.153, 0.2498, 0.3746], ["Ti", 0.0674, 0.462, 0.4528], ["Ti", 0.0533, 0.9797, 0.4579], ["O", 0.9823, 0.6759, 0.6355], ["Sc", 0.3683, 0.7002, 0.4193], ["O", 0.1131, 0.1057, 0.8803], ["O", 0.3545, 0.0508, 0.3576], ["Ti", 0.1499, 0.8226, 0.7623], ["O", 0.7765, 0.9512, 0.7111], ["O", 0.8486, 0.453, 0.7274], ["O", 0.9377, 0.278, 0.5279], ["Ti", 0.5755, 0.9902, 0.4642], ["O", 0.0028, 0.4815, 0.635], ["O", 0.1898, 0.4421, 0.729], ["O", 0.0624, 0.2651, 0.6344], ["O", 0.3077, 0.3706, 0.3587], ["H", 0.7634, 0.948, 0.2741], ["H", 0.7718, 0.7188, 0.2998], ["H", 0.5651, 0.7631, 0.2494], ["H", 0.526, 0.716, 0.3171], ["H", 0.3863, 0.621, 0.8045], ["H", 0.4848, 0.5118, 0.8543], ["H", 0.5456, 0.9149, 0.8904], ["H", 0.1958, 0.1144, 0.8784]]}, "structure_after_r2scan": {"lattice_angstrom": [[12.271, 0.0, 0.0], [-6.135, 10.627, 0.0], [0.0, 0.0, 22.365]], "sites_fractional": [["Mo", 0.0981, 0.636, 0.0776], ["Te", 0.764, 0.2993, 0.9962], ["Te", 0.7627, 0.2987, 0.1591], ["Mo", 0.2673, 0.9638, 0.0781], ["Te", 0.9305, 0.6328, 0.9969], ["Te", 0.9306, 0.6312, 0.1593], ["Mo", 0.0994, 0.1337, 0.0778], ["Te", 0.7642, 0.7994, 0.9969], ["Te", 0.7633, 0.7984, 0.1592], ["Mo", 0.2645, 0.4635, 0.0776], ["Te", 0.9319, 0.1324, 0.9971], ["Te", 0.9339, 0.1351, 0.1574], ["Mo", 0.4253, 0.7944, 0.0764], ["Te", 0.0966, 0.4662, 0.9982], ["Te", 0.0969, 0.4665, 0.1572], ["Mo", 0.4277, 0.2969, 0.0774], ["Te", 0.0969, 0.9617, 0.0001], ["Te", 0.0981, 0.9639, 0.1581], ["Mo", 0.5972, 0.6349, 0.0776], ["Te", 0.2636, 0.2984, 0.9967], ["Te", 0.2642, 0.2984, 0.1592], ["Mo", 0.7676, 0.9655, 0.0783], ["Te", 0.4294, 0.6303, 0.9962], ["Te", 0.4284, 0.6306, 0.1576], ["Mo", 0.5974, 0.1364, 0.0774], ["Te", 0.2636, 0.7989, 0.9952], ["Te", 0.2643, 0.7982, 0.1594], ["Mo", 0.7664, 0.4652, 0.0775], ["Te", 0.4299, 0.1317, 0.9964], ["Te", 0.4304, 0.1332, 0.1585], ["Mo", 0.927, 0.7952, 0.0788], ["Te", 0.5974, 0.4661, 0.9984], ["Te", 0.5974, 0.4656, 0.157], ["Mo", 0.9277, 0.298, 0.0777], ["Te", 0.599, 0.9655, 0.9996], ["Te", 0.594, 0.9643, 0.1545], ["O", 0.0, 0.9436, 0.5401], ["O", 0.1084, 0.1554, 0.752], ["Ti", 0.8759, 0.4186, 0.3425], ["Ti", 0.7677, 0.1657, 0.5707], ["O", 0.7542, 0.454, 0.612], ["O", 0.8972, 0.6884, 0.5317], ["O", 0.3802, 0.7864, 0.6337], ["Ti", 0.3281, 0.5438, 0.5342], ["O", 0.7373, 0.0985, 0.4877], ["O", 0.4975, 0.2906, 0.3915], ["Ti", 0.3345, 0.2578, 0.5711], ["O", 0.7009, 0.3567, 0.3347], ["O", 0.3774, 0.8466, 0.3249], ["Ti", 0.4292, 0.8614, 0.7998], ["O", 0.2747, 0.8261, 0.4359], ["Sc", 0.9715, 0.8205, 0.6092], ["Ti", 0.0664, 0.4066, 0.5906], ["Ti", 0.5442, 0.5493, 0.7441], ["O", 0.9507, 0.5815, 0.3263], ["O", 0.3615, 0.4145, 0.5719], ["O", 0.7081, 0.1281, 0.7363], ["O", 0.9466, 0.2891, 0.7445], ["Ti", 0.6245, 0.3541, 0.5497], ["Ti", 0.7239, 0.7907, 0.6721], ["Ti", 0.9033, 0.1749, 0.306], ["O", 0.994, 0.6909, 0.7688], ["O", 0.3698, 0.6891, 0.7817], ["O", 0.8869, 0.0561, 0.8229], ["Ti", 0.759, 0.9082, 0.7899], ["O", 0.7596, 0.4579, 0.4995], ["O", 0.4424, 0.5598, 0.6901], ["O", 0.2006, 0.1464, 0.4157], ["O", 0.2924, 0.1904, 0.6496], ["O", 0.4926, 0.6464, 0.5748], ["O", 0.4586, 0.9342, 0.7243], ["O", 0.1743, 0.1795, 0.5413], ["O", 0.7647, 0.7752, 0.4721], ["Ti", 0.8054, 0.9029, 0.5278], ["O", 0.7971, 0.8088, 0.5967], ["O", 0.6085, 0.899, 0.7889], ["O", 0.2364, 0.8695, 0.578], ["O", 0.4318, 0.0758, 0.641], ["O", 0.4418, 0.2634, 0.5092], ["O", 0.8021, 0.6053, 0.4007], ["O", 0.0133, 0.508, 0.5388], ["Ti", 0.5274, 0.5273, 0.6059], ["Ti", 0.813, 0.2842, 0.7059], ["O", 0.7294, 0.557, 0.7662], ["O", 0.1699, 0.5738, 0.4203], ["O", 0.0535, 0.1791, 0.3125], ["Ti", 0.1924, 0.0732, 0.7125], ["O", 0.2387, 0.5272, 0.6093], ["O", 0.6567, 0.5934, 0.6646], ["Ti", 0.0172, 0.5941, 0.696], ["Ti", 0.3311, 0.9076, 0.6482], ["O", 0.123, 0.8218, 0.3251], ["Ti", 0.315, 0.9209, 0.5057], ["O", 0.5352, 0.8819, 0.4154], ["O", 0.4899, 0.9528, 0.8692], ["Ti", 0.6412, 0.4657, 0.3726], ["O", 0.566, 0.5148, 0.3235], ["O", 0.5869, 0.8042, 0.2903], ["Sc", 0.5707, 0.9611, 0.3243], ["O", 0.8654, 0.2891, 0.6277], ["O", 0.6842, 0.7332, 0.7556], ["O", 0.0118, 0.8568, 0.4192], ["O", 0.8381, 0.1417, 0.3788], ["O", 0.47, 0.5437, 0.8168], ["Ti", 0.4591, 0.2185, 0.6857], ["O", 0.6093, 0.1091, 0.3876], ["O", 0.2034, 0.9218, 0.691], ["O", 0.3498, 0.1408, 0.7469], ["O", 0.9205, 0.3282, 0.2926], ["O", 0.5114, 0.3448, 0.6152], ["O", 0.8799, 0.8526, 0.8205], ["O", 0.6603, 0.0465, 0.6236], ["O", 0.4502, 0.0729, 0.4677], ["O", 0.6268, 0.5381, 0.5455], ["O", 0.0677, 0.3013, 0.4227], ["Ti", 0.6974, 0.4528, 0.6962], ["O", 0.9089, 0.3937, 0.4182], ["O", 0.6496, 0.8771, 0.532], ["O", 0.8737, 0.773, 0.3002], ["O", 0.66, 0.2296, 0.5529], ["O", 0.8876, 0.7866, 0.6947], ["O", 0.1599, 0.4221, 0.5188], ["O", 0.3746, 0.5382, 0.4546], ["O", 0.0547, 0.0091, 0.6495], ["Ti", 0.0391, 0.108, 0.5939], ["O", 0.474, 0.9369, 0.5327], ["O", 0.4358, 0.6476, 0.3551], ["Ti", 0.5506, 0.1854, 0.3403], ["O", 0.5483, 0.096, 0.2794], ["O", 0.2716, 0.8466, 0.817], ["Ti", 0.37, 0.1589, 0.437], ["Ti", 0.8886, 0.5462, 0.559], ["Ti", 0.9596, 0.7328, 0.3525], ["O", 0.2326, 0.0109, 0.4847], ["Ti", 0.4453, 0.5185, 0.3839], ["Sc", 0.289, 0.6037, 0.6923], ["O", 0.9364, 0.0399, 0.4595], ["Ti", 0.2766, 0.8906, 0.3585], ["O", 0.5232, 0.3901, 0.7269], ["O", 0.1882, 0.713, 0.7131], ["Ti", 0.0857, 0.2902, 0.7198], ["O", 0.8758, 0.0599, 0.5757], ["Ti", 0.9055, 0.1693, 0.4549], ["O", 0.3603, 0.7061, 0.5163], ["Ti", 0.8555, 0.7221, 0.7682], ["O", 0.5977, 0.8199, 0.6539], ["O", 0.7538, 0.035, 0.2756], ["O", 0.6377, 0.2797, 0.6969], ["Ti", 0.4974, 0.806, 0.5742], ["O", 0.109, 0.9548, 0.7805], ["Ti", 0.7431, 0.6227, 0.4784], ["Ti", 0.6273, 0.9782, 0.7003], ["O", 0.5789, 0.5185, 0.4354], ["Ti", 0.0228, 0.0357, 0.817], ["Ti", 0.1592, 0.2529, 0.3756], ["Ti", 0.0576, 0.4496, 0.461], ["Ti", 0.072, 0.992, 0.4633], ["O", 0.9809, 0.657, 0.631], ["Sc", 0.3586, 0.7027, 0.4217], ["O", 0.1192, 0.112, 0.8811], ["O", 0.3641, 0.0672, 0.3619], ["Ti", 0.1582, 0.8288, 0.7642], ["O", 0.7923, 0.9554, 0.7116], ["O", 0.8522, 0.4559, 0.7203], ["O", 0.9375, 0.2718, 0.5244], ["Ti", 0.5728, 0.0144, 0.4619], ["O", 0.0598, 0.4875, 0.6647], ["O", 0.2086, 0.436, 0.7369], ["O", 0.0755, 0.2641, 0.6347], ["O", 0.3055, 0.3793, 0.3533], ["H", 0.7569, 0.961, 0.2629], ["H", 0.783, 0.736, 0.3014], ["H", 0.5628, 0.777, 0.2494], ["H", 0.5187, 0.7277, 0.3168], ["H", 0.3969, 0.6364, 0.8032], ["H", 0.4754, 0.5143, 0.856], ["H", 0.5793, 0.0039, 0.8756], ["H", 0.203, 0.1232, 0.8818]]}, "definitions": "The barrier for holes is the channel's valence edge less the insulator's, and that for electrons is the insulator's conduction edge less the channel's. By our own rule, the glass's valence edge passes over one filled level for every 20 anions, which in oxides usually puts it 0.2 to 0.7 eV under the highest, and with nitrogen can put it further. Its conduction edge passes over up to as many empty levels that are spread over fewer than ten atoms.", "run_times": ["r²SCAN and HSE06 on the channel in our DFT code, 2 runs (3 to 12 atoms): 17 to 235 s each on 16 vCPUs (AMD EPYC, Intel Xeon).", "melt, quench and vibrations of the glass with PET-MAD, 6 runs (106 atoms): 1,578 to 1,669 s each on 4 vCPUs (AMD EPYC).", "r²SCAN relaxation of the glass in our DFT code, 6 runs (106 atoms): 140 to 824 s each on 16 vCPUs (AMD EPYC, Intel Xeon).", "levels of the glass in our DFT code, once with HSE06 and twice with dielectric-dependent PBE0, 6 runs (106 atoms): 296 to 1,146 s each on 16 vCPUs (AMD EPYC, Intel Xeon).", "melt and quench of the film with PET-MAD, 16 runs (142 atoms): 2,357 to 2,629 s each on 4 vCPUs (AMD EPYC).", "relaxation of the sheet on the film with PET-MAD and D3, 16 runs (178 atoms): 310 to 706 s each on 4 vCPUs (AMD EPYC, Intel Xeon).", "r²SCAN+rVV10 relaxation of the stack in our DFT code, 16 runs (178 atoms): 113 to 426 s each on 16 vCPUs (AMD EPYC, Intel Xeon)."]}